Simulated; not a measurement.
{"formula": "Cs3NpO4(OH)2·3H2O", "space_group": "C2/c", "property": "infrared spectrum", "method": {"name": "r²SCAN, from the harmonic vibrations at Γ and the Born charges", "program": "dft", "known_error": "In our tests of r²SCAN on 200 measured infrared and Raman lines of 41 crystals, half of the frequencies were within 1.6% and nine in ten within 7%, soft ones worst, but no intensity was compared with a measurement."}, "notes": ["By symmetry, the optical modes are 29Ag + 31Bg, seen in Raman spectra alone; and 31Au + 32Bu, seen in infrared spectra alone.", "Only a few kinds of bond are examined in naming a mode's motion, so it may also stretch others.", "The lines are at their harmonic, transverse frequencies. Stability away from Γ wasn't calculated. Intensities are areas, averaged over directions and for a mole of the formula as it's written. A relative one has the largest as 100, and is null where symmetry forbids the line. Brackets give the direction of the field that is absorbed. Only the main shares of the kinetic energy are given.", "Harmonic stretches of bonds to H lie several per cent above the real ones.", "The values leave out spin–orbit coupling.", "The remaining notes are on the crystal's structure and ground state.", "Where empty 5f levels set the gap, that in r²SCAN can be far narrower than a hybrid functional's, and we haven't tested it against measurement.", "With spin–orbit coupling a gap in r²SCAN is usually too narrow, so it needn't be nearer the real one than the gap without."], "structure": {"cell": {"a": 12.582, "b": 11.5, "c": 8.035, "beta": 92.24}, "sites": [["Cs", "4e", 0, 0.0633, 0.25], ["Cs", "8f", 0.1993, 0.4089, 0.4539], ["Np", "4c", 0.25, 0.25, 0], ["O", "4e", 0, 0.5193, 0.25], ["O", "8f", 0.0715, 0.1839, 0.5817], ["O", "8f", 0.0784, 0.3436, 0.9929], ["O", "8f", 0.186, 0.1238, 0.8817], ["O", "8f", 0.2215, 0.1797, 0.2037], ["H", "8f", 0.0139, 0.2424, 0.5647], ["H", "8f", 0.0303, 0.4275, 0.838], ["H", "8f", 0.0592, 0.385, 0.0921], ["H", "8f", 0.097, 0.186, 0.6975]], "relaxed_in": "r²SCAN", "starting_structure": "a calculated one from the Materials Project"}, "values": {"infrared_active_lines": 63, "strongest_line_cm-1": 3131, "its_intensity_km_per_mol": 4120, "total_intensity_km_per_mol": 16847, "highest_polar_longitudinal_frequency_cm-1": 3715, "lines": [{"frequency_cm-1": 40, "symmetry": "Au (∥ b)", "relative_intensity": 0, "raman_active": false, "kinetic_energy": "Np 45%, Cs 39%, O 16%"}, {"frequency_cm-1": 40, "symmetry": "Bg", "relative_intensity": null, "raman_active": true, "kinetic_energy": "Cs 87%"}, {"frequency_cm-1": 44, "symmetry": "Bu (⊥ b)", "relative_intensity": 0, "raman_active": false, "kinetic_energy": "Cs 88%"}, {"frequency_cm-1": 45, "symmetry": "Bu (⊥ b)", "relative_intensity": 0, "raman_active": false, "kinetic_energy": "Cs 56%, Np 30%"}, {"frequency_cm-1": 47, "symmetry": "Au (∥ b)", "relative_intensity": 0, "raman_active": false, "kinetic_energy": "Cs 72%, Np 16%"}, {"frequency_cm-1": 47, "symmetry": "Ag", "relative_intensity": null, "raman_active": true, "kinetic_energy": "Cs 91%"}, {"frequency_cm-1": 48, "symmetry": "Ag", "relative_intensity": null, "raman_active": true, "kinetic_energy": "Cs 87%"}, {"frequency_cm-1": 49, "symmetry": "Bg", "relative_intensity": null, "raman_active": true, "kinetic_energy": "Cs 89%"}, {"frequency_cm-1": 56, "symmetry": "Au (∥ b)", "relative_intensity": 0, "raman_active": false, "kinetic_energy": "Cs 53%, Np 32%"}, {"frequency_cm-1": 56, "symmetry": "Ag", "relative_intensity": null, "raman_active": true, "kinetic_energy": "Cs 95%"}, {"frequency_cm-1": 56, "symmetry": "Bu (⊥ b)", "relative_intensity": 0, "raman_active": false, "kinetic_energy": "Cs 72%, Np 15%"}, {"frequency_cm-1": 58, "symmetry": "Bg", "relative_intensity": null, "raman_active": true, "kinetic_energy": "Cs 95%"}, {"frequency_cm-1": 63, "symmetry": "Ag", "relative_intensity": null, "raman_active": true, "kinetic_energy": "Cs 64%, O 35%"}, {"frequency_cm-1": 65, "symmetry": "Bg", "relative_intensity": null, "raman_active": true, "kinetic_energy": "Cs 98%"}, {"frequency_cm-1": 65, "symmetry": "Au (∥ b)", "relative_intensity": 0, "raman_active": false, "kinetic_energy": "Cs 72%, Np 20%"}, {"frequency_cm-1": 66, "symmetry": "Bu (⊥ b)", "relative_intensity": 0, "raman_active": false, "kinetic_energy": "Cs 66%, Np 20%"}, {"frequency_cm-1": 71, "symmetry": "Bu (⊥ b)", "relative_intensity": 1, "raman_active": false, "kinetic_energy": "Cs 50%, Np 38%"}, {"frequency_cm-1": 74, "symmetry": "Bg", "relative_intensity": null, "raman_active": true, "kinetic_energy": "Cs 78%, O 21%"}, {"frequency_cm-1": 76, "symmetry": "Au (∥ b)", "relative_intensity": 1, "raman_active": false, "kinetic_energy": "Cs 50%, Np 36%"}, {"frequency_cm-1": 81, "symmetry": "Bu (⊥ b)", "relative_intensity": 1, "raman_active": false, "kinetic_energy": "Cs 46%, Np 34%, O 19%"}, {"frequency_cm-1": 82, "symmetry": "Au (∥ b)", "relative_intensity": 0, "raman_active": false, "kinetic_energy": "Cs 47%, Np 39%"}, {"frequency_cm-1": 84, "symmetry": "Bg", "relative_intensity": null, "raman_active": true, "kinetic_energy": "O 79%, Cs 20%"}, {"frequency_cm-1": 98, "symmetry": "Ag", "relative_intensity": null, "raman_active": true, "kinetic_energy": "O 63%, Cs 35%"}, {"frequency_cm-1": 101, "symmetry": "Bu (⊥ b)", "relative_intensity": 0, "raman_active": false, "kinetic_energy": "O 79%", "motion": "shifts H₂O groups"}, {"frequency_cm-1": 110, "symmetry": "Bg", "relative_intensity": null, "raman_active": true, "kinetic_energy": "O 86%"}, {"frequency_cm-1": 111, "symmetry": "Ag", "relative_intensity": null, "raman_active": true, "kinetic_energy": "O 82%, Cs 16%"}, {"frequency_cm-1": 112, "symmetry": "Bg", "relative_intensity": null, "raman_active": true, "kinetic_energy": "O 90%", "motion": "shifts H₂O groups"}, {"frequency_cm-1": 119, "symmetry": "Ag", "relative_intensity": null, "raman_active": true, "kinetic_energy": "O 90%"}, {"frequency_cm-1": 127, "symmetry": "Bg", "relative_intensity": null, "raman_active": true, "kinetic_energy": "O 89%"}, {"frequency_cm-1": 130, "symmetry": "Bu (⊥ b)", "relative_intensity": 0, "raman_active": false, "kinetic_energy": "O 91%", "motion": "shifts H₂O groups"}, {"frequency_cm-1": 130, "symmetry": "Au (∥ b)", "relative_intensity": 2, "raman_active": false, "kinetic_energy": "O 84%", "motion": "shifts H₂O groups"}, {"frequency_cm-1": 139, "symmetry": "Bu (⊥ b)", "relative_intensity": 0, "raman_active": false, "kinetic_energy": "O 88%"}, {"frequency_cm-1": 148, "symmetry": "Bg", "relative_intensity": null, "raman_active": true, "kinetic_energy": "O 96%", "motion": "shifts H₂O groups"}, {"frequency_cm-1": 149, "symmetry": "Au (∥ b)", "relative_intensity": 0, "raman_active": false, "kinetic_energy": "O 90%", "motion": "shifts H₂O groups"}, {"frequency_cm-1": 157, "symmetry": "Bu (⊥ b)", "relative_intensity": 1, "raman_active": false, "kinetic_energy": "O 83%", "motion": "shifts H₂O groups"}, {"frequency_cm-1": 161, "symmetry": "Ag", "relative_intensity": null, "raman_active": true, "kinetic_energy": "O 94%", "motion": "shifts H₂O groups"}, {"frequency_cm-1": 168, "symmetry": "Au (∥ b)", "relative_intensity": 0, "raman_active": false, "kinetic_energy": "O 89%", "motion": "shifts H₂O groups"}, {"frequency_cm-1": 177, "symmetry": "Bu (⊥ b)", "relative_intensity": 0, "raman_active": false, "kinetic_energy": "O 93%"}, {"frequency_cm-1": 181, "symmetry": "Bg", "relative_intensity": null, "raman_active": true, "kinetic_energy": "O 89%", "motion": "shifts H₂O groups"}, {"frequency_cm-1": 184, "symmetry": "Bu (⊥ b)", "relative_intensity": 0, "raman_active": false, "kinetic_energy": "O 88%", "motion": "shifts H₂O groups"}, {"frequency_cm-1": 186, "symmetry": "Au (∥ b)", "relative_intensity": 0, "raman_active": false, "kinetic_energy": "O 96%"}, {"frequency_cm-1": 188, "symmetry": "Bg", "relative_intensity": null, "raman_active": true, "kinetic_energy": "O 95%"}, {"frequency_cm-1": 190, "symmetry": "Ag", "relative_intensity": null, "raman_active": true, "kinetic_energy": "O 94%"}, {"frequency_cm-1": 196, "symmetry": "Ag", "relative_intensity": null, "raman_active": true, "kinetic_energy": "O 90%", "motion": "shifts H₂O groups"}, {"frequency_cm-1": 200, "symmetry": "Bg", "relative_intensity": null, "raman_active": true, "kinetic_energy": "O 93%"}, {"frequency_cm-1": 205, "symmetry": "Au (∥ b)", "relative_intensity": 0, "raman_active": false, "kinetic_energy": "O 87%", "motion": "shifts H₂O groups"}, {"frequency_cm-1": 206, "symmetry": "Ag", "relative_intensity": null, "raman_active": true, "kinetic_energy": "O 94%", "motion": "shifts H₂O groups"}, {"frequency_cm-1": 241, "symmetry": "Au (∥ b)", "relative_intensity": 0, "raman_active": false, "kinetic_energy": "O 94%"}, {"frequency_cm-1": 254, "symmetry": "Bu (⊥ b)", "relative_intensity": 0, "raman_active": false, "kinetic_energy": "O 91%"}, {"frequency_cm-1": 259, "symmetry": "Bu (⊥ b)", "relative_intensity": 3, "raman_active": false, "kinetic_energy": "O 93%"}, {"frequency_cm-1": 262, "symmetry": "Bg", "relative_intensity": null, "raman_active": true, "kinetic_energy": "O 93%"}, {"frequency_cm-1": 274, "symmetry": "Au (∥ b)", "relative_intensity": 0, "raman_active": false, "kinetic_energy": "O 90%"}, {"frequency_cm-1": 275, "symmetry": "Bg", "relative_intensity": null, "raman_active": true, "kinetic_energy": "O 91%", "motion": "shifts OH groups"}, {"frequency_cm-1": 276, "symmetry": "Ag", "relative_intensity": null, "raman_active": true, "kinetic_energy": "O 92%", "motion": "shifts OH groups"}, {"frequency_cm-1": 288, "symmetry": "Au (∥ b)", "relative_intensity": 0, "raman_active": false, "kinetic_energy": "O 77%, Np 21%"}, {"frequency_cm-1": 290, "symmetry": "Ag", "relative_intensity": null, "raman_active": true, "kinetic_energy": "O 92%"}, {"frequency_cm-1": 302, "symmetry": "Bu (⊥ b)", "relative_intensity": 3, "raman_active": false, "kinetic_energy": "O 93%"}, {"frequency_cm-1": 309, "symmetry": "Bu (⊥ b)", "relative_intensity": 6, "raman_active": false, "kinetic_energy": "O 76%, Np 21%"}, {"frequency_cm-1": 311, "symmetry": "Bu (⊥ b)", "relative_intensity": 4, "raman_active": false, "kinetic_energy": "O 88%"}, {"frequency_cm-1": 312, "symmetry": "Au (∥ b)", "relative_intensity": 0, "raman_active": false, "kinetic_energy": "O 90%"}, {"frequency_cm-1": 325, "symmetry": "Bg", "relative_intensity": null, "raman_active": true, "kinetic_energy": "O 92%", "motion": "shifts OH groups"}, {"frequency_cm-1": 325, "symmetry": "Bu (⊥ b)", "relative_intensity": 2, "raman_active": false, "kinetic_energy": "O 90%"}, {"frequency_cm-1": 330, "symmetry": "Au (∥ b)", "relative_intensity": 0, "raman_active": false, "kinetic_energy": "O 92%"}, {"frequency_cm-1": 337, "symmetry": "Ag", "relative_intensity": null, "raman_active": true, "kinetic_energy": "O 95%"}, {"frequency_cm-1": 350, "symmetry": "Bg", "relative_intensity": null, "raman_active": true, "kinetic_energy": "O 99%"}, {"frequency_cm-1": 357, "symmetry": "Au (∥ b)", "relative_intensity": 2, "raman_active": false, "kinetic_energy": "O 90%", "motion": "shifts OH groups"}, {"frequency_cm-1": 357, "symmetry": "Ag", "relative_intensity": null, "raman_active": true, "kinetic_energy": "O 95%"}, {"frequency_cm-1": 504, "symmetry": "Ag", "relative_intensity": null, "raman_active": true, "kinetic_energy": "O 88%", "motion": "stretches Np–O"}, {"frequency_cm-1": 517, "symmetry": "Bg", "relative_intensity": null, "raman_active": true, "kinetic_energy": "O 83%, H 17%", "motion": "stretches Np–O"}, {"frequency_cm-1": 567, "symmetry": "Bg", "relative_intensity": null, "raman_active": true, "kinetic_energy": "H 94%", "motion": "turns OH groups"}, {"frequency_cm-1": 578, "symmetry": "Bu (⊥ b)", "relative_intensity": 1, "raman_active": false, "kinetic_energy": "H 94%", "motion": "turns H₂O groups"}, {"frequency_cm-1": 597, "symmetry": "Bu (⊥ b)", "relative_intensity": 8, "raman_active": false, "kinetic_energy": "H 93%"}, {"frequency_cm-1": 598, "symmetry": "Au (∥ b)", "relative_intensity": 1, "raman_active": false, "kinetic_energy": "H 78%, O 19%"}, {"frequency_cm-1": 605, "symmetry": "Bg", "relative_intensity": null, "raman_active": true, "kinetic_energy": "H 88%", "motion": "turns H₂O groups"}, {"frequency_cm-1": 612, "symmetry": "Ag", "relative_intensity": null, "raman_active": true, "kinetic_energy": "H 90%", "motion": "turns OH groups"}, {"frequency_cm-1": 637, "symmetry": "Bu (⊥ b)", "relative_intensity": 22, "raman_active": false, "kinetic_energy": "H 50%, O 44%"}, {"frequency_cm-1": 663, "symmetry": "Au (∥ b)", "relative_intensity": 10, "raman_active": false, "kinetic_energy": "H 69%, O 27%"}, {"frequency_cm-1": 672, "symmetry": "Ag", "relative_intensity": null, "raman_active": true, "kinetic_energy": "H 85%", "motion": "turns H₂O groups"}, {"frequency_cm-1": 690, "symmetry": "Au (∥ b)", "relative_intensity": 2, "raman_active": false, "kinetic_energy": "H 71%, O 26%"}, {"frequency_cm-1": 695, "symmetry": "Bg", "relative_intensity": null, "raman_active": true, "kinetic_energy": "H 89%", "motion": "turns H₂O groups"}, {"frequency_cm-1": 704, "symmetry": "Ag", "relative_intensity": null, "raman_active": true, "kinetic_energy": "H 94%", "motion": "turns H₂O groups"}, {"frequency_cm-1": 715, "symmetry": "Bu (⊥ b)", "relative_intensity": 12, "raman_active": false, "kinetic_energy": "O 57%, H 35%", "motion": "stretches Np–O"}, {"frequency_cm-1": 726, "symmetry": "Au (∥ b)", "relative_intensity": 19, "raman_active": false, "kinetic_energy": "O 54%, H 38%", "motion": "stretches Np–O"}, {"frequency_cm-1": 740, "symmetry": "Bu (⊥ b)", "relative_intensity": 15, "raman_active": false, "kinetic_energy": "O 63%, H 28%", "motion": "stretches Np–O"}, {"frequency_cm-1": 742, "symmetry": "Bg", "relative_intensity": null, "raman_active": true, "kinetic_energy": "H 76%, O 24%"}, {"frequency_cm-1": 748, "symmetry": "Au (∥ b)", "relative_intensity": 0, "raman_active": false, "kinetic_energy": "O 58%, H 34%", "motion": "stretches Np–O"}, {"frequency_cm-1": 749, "symmetry": "Ag", "relative_intensity": null, "raman_active": true, "kinetic_energy": "O 79%, H 21%", "motion": "stretches Np–O"}, {"frequency_cm-1": 750, "symmetry": "Bg", "relative_intensity": null, "raman_active": true, "kinetic_energy": "O 79%, H 21%", "motion": "stretches Np–O"}, {"frequency_cm-1": 765, "symmetry": "Ag", "relative_intensity": null, "raman_active": true, "kinetic_energy": "H 79%, O 21%"}, {"frequency_cm-1": 783, "symmetry": "Au (∥ b)", "relative_intensity": 0, "raman_active": false, "kinetic_energy": "H 93%", "motion": "turns OH groups"}, {"frequency_cm-1": 792, "symmetry": "Bu (⊥ b)", "relative_intensity": 2, "raman_active": false, "kinetic_energy": "H 83%", "motion": "turns OH groups"}, {"frequency_cm-1": 892, "symmetry": "Bu (⊥ b)", "relative_intensity": 3, "raman_active": false, "kinetic_energy": "H 97%", "motion": "turns H₂O groups"}, {"frequency_cm-1": 900, "symmetry": "Au (∥ b)", "relative_intensity": 0, "raman_active": false, "kinetic_energy": "H 99%", "motion": "turns H₂O groups"}, {"frequency_cm-1": 913, "symmetry": "Bg", "relative_intensity": null, "raman_active": true, "kinetic_energy": "H 97%", "motion": "turns H₂O groups"}, {"frequency_cm-1": 917, "symmetry": "Bu (⊥ b)", "relative_intensity": 0, "raman_active": false, "kinetic_energy": "H 98%", "motion": "turns H₂O groups"}, {"frequency_cm-1": 920, "symmetry": "Ag", "relative_intensity": null, "raman_active": true, "kinetic_energy": "H 98%", "motion": "turns H₂O groups"}, {"frequency_cm-1": 943, "symmetry": "Bg", "relative_intensity": null, "raman_active": true, "kinetic_energy": "H 97%", "motion": "turns H₂O groups"}, {"frequency_cm-1": 951, "symmetry": "Au (∥ b)", "relative_intensity": 2, "raman_active": false, "kinetic_energy": "H 96%", "motion": "turns H₂O groups"}, {"frequency_cm-1": 987, "symmetry": "Ag", "relative_intensity": null, "raman_active": true, "kinetic_energy": "H 96%", "motion": "turns H₂O groups"}, {"frequency_cm-1": 990, "symmetry": "Bu (⊥ b)", "relative_intensity": 9, "raman_active": false, "kinetic_energy": "H 94%", "motion": "turns H₂O groups"}, {"frequency_cm-1": 1014, "symmetry": "Bg", "relative_intensity": null, "raman_active": true, "kinetic_energy": "H 94%", "motion": "turns H₂O groups"}, {"frequency_cm-1": 1598, "symmetry": "Bg", "relative_intensity": null, "raman_active": true, "kinetic_energy": "H 95%", "motion": "bends H₂O groups"}, {"frequency_cm-1": 1598, "symmetry": "Bu (⊥ b)", "relative_intensity": 0, "raman_active": false, "kinetic_energy": "H 95%", "motion": "bends H₂O groups"}, {"frequency_cm-1": 1642, "symmetry": "Au (∥ b)", "relative_intensity": 0, "raman_active": false, "kinetic_energy": "H 95%", "motion": "bends H₂O groups"}, {"frequency_cm-1": 1645, "symmetry": "Ag", "relative_intensity": null, "raman_active": true, "kinetic_energy": "H 95%", "motion": "bends H₂O groups"}, {"frequency_cm-1": 1737, "symmetry": "Au (∥ b)", "relative_intensity": 1, "raman_active": false, "kinetic_energy": "H 95%", "motion": "bends H₂O groups"}, {"frequency_cm-1": 1744, "symmetry": "Ag", "relative_intensity": null, "raman_active": true, "kinetic_energy": "H 95%", "motion": "bends H₂O groups"}, {"frequency_cm-1": 2998, "symmetry": "Bu (⊥ b)", "relative_intensity": 39, "raman_active": false, "kinetic_energy": "H 91%", "motion": "stretches O–H antisymmetrically"}, {"frequency_cm-1": 3004, "symmetry": "Bg", "relative_intensity": null, "raman_active": true, "kinetic_energy": "H 91%", "motion": "stretches O–H antisymmetrically"}, {"frequency_cm-1": 3034, "symmetry": "Ag", "relative_intensity": null, "raman_active": true, "kinetic_energy": "H 96%", "motion": "stretches O–H symmetrically"}, {"frequency_cm-1": 3045, "symmetry": "Au (∥ b)", "relative_intensity": 62, "raman_active": false, "kinetic_energy": "H 95%", "motion": "stretches O–H symmetrically"}, {"frequency_cm-1": 3131, "symmetry": "Bu (⊥ b)", "relative_intensity": 100, "raman_active": false, "kinetic_energy": "H 94%", "motion": "stretches O–H"}, {"frequency_cm-1": 3132, "symmetry": "Ag", "relative_intensity": null, "raman_active": true, "kinetic_energy": "H 94%", "motion": "stretches O–H"}, {"frequency_cm-1": 3140, "symmetry": "Au (∥ b)", "relative_intensity": 4, "raman_active": false, "kinetic_energy": "H 94%", "motion": "stretches O–H"}, {"frequency_cm-1": 3147, "symmetry": "Bg", "relative_intensity": null, "raman_active": true, "kinetic_energy": "H 94%", "motion": "stretches O–H"}, {"frequency_cm-1": 3580, "symmetry": "Au (∥ b)", "relative_intensity": 0, "raman_active": false, "kinetic_energy": "H 94%", "motion": "stretches O–H"}, {"frequency_cm-1": 3583, "symmetry": "Ag", "relative_intensity": null, "raman_active": true, "kinetic_energy": "H 94%", "motion": "stretches O–H"}, {"frequency_cm-1": 3584, "symmetry": "Bu (⊥ b)", "relative_intensity": 48, "raman_active": false, "kinetic_energy": "H 94%", "motion": "stretches O–H"}, {"frequency_cm-1": 3593, "symmetry": "Bg", "relative_intensity": null, "raman_active": true, "kinetic_energy": "H 94%", "motion": "stretches O–H"}, {"frequency_cm-1": 3700, "symmetry": "Bu (⊥ b)", "relative_intensity": 9, "raman_active": false, "kinetic_energy": "H 94%", "motion": "stretches O–H"}, {"frequency_cm-1": 3702, "symmetry": "Bg", "relative_intensity": null, "raman_active": true, "kinetic_energy": "H 94%", "motion": "stretches O–H"}, {"frequency_cm-1": 3711, "symmetry": "Ag", "relative_intensity": null, "raman_active": true, "kinetic_energy": "H 94%", "motion": "stretches O–H"}, {"frequency_cm-1": 3713, "symmetry": "Au (∥ b)", "relative_intensity": 5, "raman_active": false, "kinetic_energy": "H 94%", "motion": "stretches O–H"}]}, "ground_state": {"method": "r²SCAN", "program": "dft", "energy_above_hull_meV_per_atom": 0, "magnetic_order": "none"}, "notes_on_the_results": {"notes": ["The Born charges, as means over directions and each element's atoms, are 1.40 for Cs, 4.43 for Np, −1.45 for O and 0.55 for H. A line's dipole needn't follow from the mean Born charges, since their principal values run from 3.19 to 5.21 for Np, from −3.00 to −0.78 for O and from 0.21 to 1.51 for H."]}, "run_times": {"this_property": ["r²SCAN DFPT Γ-point phonons, permittivity and Born charges with their ground state (42 atoms, 30 k-points, 60-point k-mesh for the field's response in a reduced basis): 60 min on 16 vCPUs (AMD EPYC)."]}}